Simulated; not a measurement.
{"formula": "Na2CuRhO4", "space_group": "P2/m", "property": "band gap", "method": {"name": "HSE06, without phonons or spin–orbit coupling", "program": "dft", "known_error": "In our tests on nine magnetic oxides of copper, HSE06's gap was always wider than the measured one, by 1.4 eV on average."}, "notes": ["Coordinates of k are in the reciprocal axes of the conventional cell.", "The remaining notes are on the crystal's structure and ground state.", "Without a U, r²SCAN can turn an insulating oxide or halide with moments into a metal.", "r²SCAN can give a metal moments that are too large, or that the real one lacks, and can choose the wrong order."], "caution": "Some of these results are doubtful; see the notes after them.", "values": {"band_gap_eV": 0.45, "gap_type": "direct", "valence_top_at": "zone-boundary point k = (0.5, 0, −0.5)", "conduction_bottom_at": "zone-boundary point k = (0.5, 0, −0.5)", "least_direct_gap_eV": 0.45}, "structure": {"cell": {"a": 5.468, "b": 3.05, "c": 5.282, "beta": 108.84}, "sites": [["Na", "1a", 0, 0, 0], ["Na", "1f", 0, 0.5, 0.5], ["Cu", "1e", 0.5, 0.5, 0], ["Rh", "1g", 0.5, 0, 0.5], ["O", "2m", 0.2994, 0, 0.767], ["O", "2n", 0.2994, 0.5, 0.2665]], "relaxed_in": "r²SCAN", "starting_structure": "a calculated one, made by putting other elements into a structure from the Materials Project or the Crystallography Open Database and relaxing it with the learned potential PET-OMat"}, "ground_state": {"method": "r²SCAN", "program": "dft", "energy_above_hull_meV_per_atom": 0, "band_gap_eV": 0.0, "magnetic_order": "ferromagnetic", "kind_of_order_is_decided_in_this_method": false}, "notes_on_the_results": {"notes": ["Both edges belong to the minority spin.", "HSE06 can hold up moments and open a false gap in a compound of a 4d or 5d metal that is really a metal, as many ruthenates and molybdates are.", "The remaining notes are on the crystal's structure and ground state.", "The magnetic order is undecided, since the lowest states are too close to rank with confidence."]}, "run_times": {"this_property": ["HSE06 single point with band energies, 3 runs (8 atoms, 180 k-points, spin-polarised): from 14 s to 36 s (both of those: bands at 11 k-points) on 16 vCPUs, summing to 69 s.", "PBEsol+U single point, 6 runs (8 atoms, 45 k-points, spin-polarised): 3 to 11 s each on 4 vCPUs, summing to 44 s.", "PBEsol+U search for the lowest filling of the orbitals (8 atoms, 45 k-points, spin-polarised, light settings): 10 s on 4 vCPUs (Intel Xeon).", "Together these used 22 vCPU-minutes."]}}